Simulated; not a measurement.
{"formula": "Sr2IrIn", "space_group": "Amm2", "property": "optical response and colour of a metal", "method": {"name": "r²SCAN", "program": "dft", "known_error": "In our tests on 21 metals, its reflectance near 633 nm missed the measured one by 4 percentage points in the median, but by 19 to 28 in copper, TiN and AuAl₂, and in an earlier test by 38 in VN."}, "notes": ["The spectrum is that of independent particles, without local fields or spin–orbit coupling. The free electrons' damping isn't calculated, but taken as 0.1 eV. The transitions between bands are smeared by 0.1 eV, and their lifetimes, which would smooth peaks and dips, are left out.", "A reflectance is a flat surface's at normal incidence, and the colour is that of its mirror reflection in daylight. They and ε are means over polarisations. The film is free-standing and has that mean ε, and the sunlight is AM1.5G. The sphere is far smaller than the wavelength, and a value for a range is a mean over photon energy. The dip is the lowest clear local minimum from 390 to 750 nm, and its place is only rough.", "The lowest plasmon is taken as the first energy at which ε₁ rises through zero with an ε₂ under 2, or under 5 if that zero is sharp. The strongest peak of energy loss can lie far higher."], "values": {"unscreened_plasma_energy_of_free_electrons_eV": 3.03, "least_unscreened_plasma_energy_over_polarisations_eV": 2.1, "polarisation_of_plasmon_and_onset": "along a", "lowest_plasmon_eV": 6.31, "interband_onset_eV": null, "reflectance_percent": {"450 nm": 51, "550 nm": 50, "633 nm": 47, "650 nm": 47}, "permittivity_at_633_nm": {"ε1": -1.3, "ε2": 12}, "dip_in_reflectance": {"wavelength_nm": 410, "reflectance_percent": 44}, "interband_ε2": {"0.5 eV": 54, "0.75 eV": 26, "1 eV": 19, "1.25 eV": 22, "1.5 eV": 19, "2 eV": 12, "3 eV": 8.0, "5 eV": 2.2}, "plasmonic_quality_−ε1/ε2_at_633_nm": 0.11, "colour_CIELAB": {"L*": 76, "a*": -2, "b*": 0, "C*": 2}, "sunlight_absorbed_by_an_opaque_piece_percent": 47, "daylight_through_a_10_nm_film_percent": 36, "width_of_hyperbolic_range_eV": 0.13, "absorption_of_a_small_sphere_in_water_um2_per_um3": {"400 to 700 nm": 23, "700 to 1350 nm": 7.1}, "mean_interband_ε2_from_800_to_2500_nm": 25}, "structure": {"cell": {"a": 4.532, "b": 4.672, "c": 11.584}, "sites": [["Sr", "2a", 0, 0, 0], ["Sr", "2b", 0.5, 0, 0.2844], ["Ir", "2a", 0, 0, 0.703], ["In", "2b", 0.5, 0, 0.5851]], "relaxed_in": "r²SCAN", "starting_structure": "a calculated one from the Alexandria database"}, "ground_state": {"method": "r²SCAN", "program": "dft", "energy_above_hull_meV_per_atom": 132, "magnetic_order": "none"}, "notes_on_the_results": {"notes": ["The free electrons' plasma energy is 3.03 eV (3.7 along a, 3.1 along b and 2.1 along c). The plasmon is given for light polarised along a, where the crystal conducts best. With the transitions between bands, the lowest plasmon lies at 6.31 eV, where that polarisation's ε₁ rises through zero and ε₂, with the free electrons' part, is 1.7. By axis, the lowest plasmons are: 6.31 eV along a, none under 8 eV (a zero at 1.06 eV is too damped) along b and none under 8 eV (a zero at 0.43 eV is too damped) along c.", "Up to 8 eV, the mean ε₂ of the transitions between bands has local peaks of 56 at 0.4 eV and 3.2 at 5.8 eV. For light polarised along a, the ε₂ of the transitions between bands is already over 1 at 0.3 eV, the lowest energy that is looked at, so no onset is given. A clear window, in which it stays under 1 just above the plasmon, is looked for only where the plasmon lies under 5 eV.", "At 633 nm, by axis, ε is −11 + 16i along a, 2.7 + 12i along b and 4.0 + 8.8i along c. Depending on the polarisation, it reflects 66% along a, 41% along b and 34% along c, a contrast of 32 points.", "Between 0.5 and 5 eV, a small sphere of it in water absorbs with its most prominent peak at 4.64 eV, where its cross-section for each volume is 114 μm² per μm³ and ε is −1.8 + 1.6i for the polarisation that absorbs most. The sphere's plasmon needs ε₁ near −3.5 and a small ε₂.", "From 0.73 eV to 0.86 eV the crystal is hyperbolic: ε₁ is negative for one polarisation and positive for another, and in both larger in size than ε₂. The loss matters least at 0.76 eV, where ε is −38 + 58i along a, −16 + 14i along b and 12 + 9.9i along c. Its lower end is set by the positive ε₁, and just beyond it ε is 10 + 11i along c. Its upper end is set by the negative ε₁, and just beyond it ε is −8.5 + 8.7i along b."]}, "run_times": {"this_property": ["r²SCAN single point with independent-particle optics (4 atoms, 504 k-points, 252-point k-mesh for the optics, 75 bands, k·p interpolation between the k-points): 66 s on 4 vCPUs (Intel Xeon)."]}}